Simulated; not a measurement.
{"formula": "Cu2SiSe2S", "space_group": "Cmc2_1", "property": "surface energy and band edges", "of": {"face": "(1 1 0)", "termination": "SiSeS, with Cu at 0.11 Å beneath it as cut"}, "method": {"name": "r²SCAN on a slab, with HSE06 for the band edges that are marked so", "program": "dft", "known_error": "In our tests on ten faces, ionisation energies were on average 0.4 eV off in HSE06 and 0.8 in r²SCAN, and up to 1.1 and 1.7 too low (MgO), and seven faces' affinities 0.3 and 0.4 eV off on average, and up to 0.9 and 1.2; the surface energy is untested."}, "notes": ["The band edges are the crystal's own, and leave out the face's states in the gap.", "The cut breaks 4.9 Cu–Se (2.45 Å) and 4.9 Si–S (2.21 Å) bonds per nm², for the two new faces together.", "The slab is bare and stoichiometric. A learned potential (PET-OMat) chose its cut and starting positions, from which r²SCAN relaxed it, with its middle held. A reconstruction may have been missed.", "The remaining notes are on the crystal's structure and ground state.", "r²SCAN puts Cu's and Ag's filled d levels too high, so such a compound's gap is typically 0.6 to 1.1 eV too narrow, and can close."], "caution": "The crystal's structure or ground state is in some doubt; see the notes after the results.", "structure": {"cell": {"a": 11.426, "b": 6.575, "c": 6.225}, "sites": [["Cu", "8b", 0.1508, 0.1731, 0], ["Si", "4a", 0, 0.3394, 0.4855], ["Se", "8b", 0.1636, 0.1768, 0.3826], ["S", "4a", 0, 0.3485, 0.8521]], "relaxed_in": "r²SCAN", "starting_structure": "a calculated one, made by putting other elements into a structure from the Materials Project or the Crystallography Open Database and relaxing it with the learned potential PET-OMat", "slab": {"atoms": 36, "thickness_A": 17.1, "surface_cell": {"a": 6.22, "b": 6.59, "gamma": 90.0}}}, "values": {"surface_energy_J_per_m2": 0.35, "ionisation_energy_eV": 5.17, "electron_affinity_eV": 4.07, "ionisation_energy_hse06_eV": 5.74, "electron_affinity_hse06_eV": 3.85, "gap_at_face_eV": 0.85, "empty_surface_states_below_conduction_bottom_eV": 0.25, "tensile_surface_stress_averaged_over_directions_N_per_m": 0.0, "outer_atoms_move_out_from_slab_middle_A": {"Si": -0.73, "Se": 0.21, "S": 0.05}}, "ground_state": {"method": "r²SCAN", "program": "dft", "energy_above_hull_meV_per_atom": 32, "magnetic_order": "none"}, "notes_on_the_results": {"notes": ["The remaining notes are on the crystal's structure and ground state.", "Another structure of this formula, one from our own calculations in space group Cc, lies 22 meV per atom below the crystal."]}, "run_times": {"this_property": ["The learned potential PET-OMat, first guess at the structure, which DFT may not use (12 atoms): 13 s on 4 vCPUs (AMD EPYC).", "The learned potential PET-OMat, screening and relaxations of candidate slabs, 3 runs (at most 128 atoms): from 55 s (1 face) to 4.8 min (12 faces) on 16 vCPUs (AMD EPYC), summing to 6.8 min.", "r²SCAN relaxation in a fixed cell (24 atoms, 9 k-points, cell with vacuum, 5 steps): 46 s on 4 vCPUs (Intel Xeon 6975P-C).", "r²SCAN relaxation in a fixed cell (48 atoms, 6 k-points, cell with vacuum, 6 steps): 37 s on 16 vCPUs (AMD EPYC).", "r²SCAN single point, 4 runs: from 20 s (12 atoms, 80 k-points) to 2.7 min (48 atoms, 8 k-points, cell with vacuum) on 4 vCPUs (Intel Xeon), summing to 4.7 min.", "r²SCAN relaxation in a fixed cell, 4 runs (cell with vacuum): from 19 s (36 atoms, 9 k-points, 4 steps) to 53 s (72 atoms, 6 k-points, 5 steps) on 16 vCPUs (AMD EPYC), summing to 2.0 min.", "r²SCAN single point, 7 runs: from 16 s (24 atoms, 4 k-points, cell with vacuum) to 62 s (36 atoms, 16 k-points, cell with vacuum) on 4 vCPUs (AMD EPYC), summing to 3.9 min.", "r²SCAN single point, 2 runs (cell with vacuum): 22 s (36 atoms, 25 k-points) and 52 s (72 atoms, 8 k-points) on 16 vCPUs (AMD EPYC).", "r²SCAN single point with band energies, 3 runs (cell with vacuum): from 35 s (36 atoms, 16 k-points, bands at 16 k-points) to 1.9 min (72 atoms, 8 k-points, bands at 14 k-points) on 16 vCPUs (AMD EPYC), summing to 3.3 min.", "r²SCAN single point with band energies, 2 runs (12 atoms, bands at 1 k-point): 12 s (36 k-points) and 14 s (64 k-points) on 4 vCPUs (AMD EPYC).", "HSE06 single point with band energies (12 atoms, 64 k-points, bands at 3 k-points): 42 s on 16 vCPUs (AMD EPYC).", "HSE06 single point, 3 runs (cell with vacuum): from 25 s (24 atoms, 4 k-points) to 2.0 min (48 atoms, 4 k-points) on 16 vCPUs (AMD EPYC), summing to 3.3 min.", "Together these used 5.5 vCPU-hours.", "These runs were for 3 cuts of its faces together."]}}